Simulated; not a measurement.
{"formula": "Sr3SbI3", "space_group": "Pm-3m", "property": "effective masses", "method": {"name": "r²SCAN+rVV10 without spin–orbit coupling or phonons, as the bare bands' conductivity masses, averaged over each edge's carriers at 300 K", "program": "The DFT code and BoltzTraP2 26.3.1", "known_error": "In our tests against HSE06 with spin–orbit coupling, r²SCAN's mean masses were 8% off for the electrons of 12 semiconductors and 13% off for the holes of nine, which were mostly too light."}, "notes": ["The distance to the next band is the least at one k-point, among the states within 0.1 eV of the edge.", "Spin–orbit coupling on its heavy atoms can change the masses markedly.", "Spin–orbit coupling splits a degenerate valence top, and in our tests on nine cubic crystals made the holes' density-of-states mass 1.8 times lighter.", "The remaining notes are on the crystal's structure and ground state.", "The gap in r²SCAN+rVV10 is typically 20 to 30% too narrow, by our tests.", "With spin–orbit coupling a gap in r²SCAN+rVV10 is usually too narrow, so it needn't be nearer the real one than the gap without."], "caution": "The crystal's structure or ground state is in some doubt; see the notes after the results.", "values": {"electron_mass_mₑ": 0.43, "electron_density_of_states_mass_mₑ": 1.0, "effective_density_of_conduction_states_at_300_K_per_cm3": 2.6e+19, "conduction_bottom_at": "Γ", "distance_to_the_next_conduction_band_eV": 0.0, "hole_mass_mₑ": 0.49, "hole_density_of_states_mass_mₑ": 0.94, "effective_density_of_valence_states_at_300_K_per_cm3": 2.3e+19, "valence_top_at": "Γ", "distance_to_the_next_valence_band_eV": 0.0}, "structure": {"cell": {"a": 6.637}, "sites": [["Sr", "3c", 0, 0.5, 0.5], ["Sb", "1b", 0.5, 0.5, 0.5], ["I", "3d", 0.5, 0, 0]], "relaxed_in": "r²SCAN+rVV10", "starting_structure": "a calculated one from the Open Quantum Materials Database"}, "ground_state": {"method": "r²SCAN+rVV10", "program": "dft", "energy_above_hull_meV_per_atom": 9, "magnetic_order": "none"}, "notes_on_the_results": {"notes": ["Three bands meet at the conduction bottom, to within 5 meV.", "Three bands meet at the valence top, to within 5 meV.", "The remaining notes are on the crystal's structure and ground state.", "The crystal lies 9 meV per atom above another structure of this formula, one from the Materials Project in space group I4_132."]}, "run_times": {"this_property": ["r²SCAN+rVV10 single point with band energies, 3 runs (7 atoms, 32 k-points): from 9 s (bands at 19 k-points) to 24 s (bands at 71 k-points) on 4 vCPUs (Intel Xeon), summing to 52 s.", "r²SCAN+rVV10 single point with band energies, 3 runs (7 atoms, 32 k-points): from 10 s (bands at 320 k-points) to 14 s (bands at 81 k-points) on 16 vCPUs (Intel Xeon), summing to 35 s.", "BoltzTraP2, band interpolation and Boltzmann transport (7 atoms, 6 bands, 204 irreducible k-points): 8 s on 4 vCPUs (AMD EPYC).", "Together these used 13 vCPU-minutes."]}}